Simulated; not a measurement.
{"formula": "Y2O2IBr", "space_group": "P4mm", "property": "refractive index and optical absorption", "method": {"name": "r²SCAN with spin–orbit coupling, by independent particles, with the shift that would give HSE06's gap without the coupling, and without excitons, local fields or phonons", "program": "dft", "known_error": "In our tests it missed 15 measured gaps of compounds of Tl, Pb or Bi by 0.4 eV on average, mostly too low, and eight refractive indices were 4% too high."}, "notes": ["Each transition is smeared by 0.1 eV, which limits how well an onset is placed.", "Local fields would lower the index and the absorption most for light polarised perpendicular to its layers. In our tests on four layered semiconductors, that index less the one within the layers was 0.2 to 0.6 too high, so a large birefringence may be half the real one, and a small one many times too small or of the wrong sign.", "The remaining notes are on the crystal's structure and ground state.", "The gap in r²SCAN+rVV10 is typically 20 to 30% too narrow, by our tests.", "With spin–orbit coupling a gap in r²SCAN+rVV10 is usually too narrow, so it needn't be nearer the real one than the gap without."], "structure": {"cell": {"a": 3.878, "c": 8.731}, "sites": [["Y", "1a", 0, 0, 0], ["Y", "1b", 0.5, 0.5, 0.2532], ["O", "2c", 0.5, 0, 0.1271], ["I", "1a", 0, 0, 0.471], ["Br", "1b", 0.5, 0.5, 0.8142]], "relaxed_in": "r²SCAN+rVV10", "starting_structure": "a calculated one from the Open Quantum Materials Database"}, "values": {"refractive_index_at_long_wavelengths": 2.06, "electronic_permittivity": 4.24, "refractive_index_at_589_nm": 2.11, "refractive_index_at_589_nm_by_polarisation": {"across c": 2.15, "along c": 2.03}, "birefringence_at_long_wavelengths": 0.109, "birefringence_at_589_nm": 0.12, "abbe_number": 29, "onset_of_direct_absorption_at_1_per_μm_eV": 4.99, "onset_above_band_gap_eV": 0.6, "onset_of_direct_absorption_at_10_per_μm_eV": 5.42, "direct_absorption_at_589_nm_per_μm": 0, "efficiency_of_an_ideal_solar_cell_0.5_μm_thick_by_direct_absorption_percent": 0.0}, "ground_state": {"method": "r²SCAN+rVV10", "program": "dft", "energy_above_hull_meV_per_atom": 5, "magnetic_order": "none"}, "notes_on_the_results": {"notes": ["Every transition is moved up by 0.52 eV, which without the coupling would make the least direct gap 4.77 eV, as in HSE06. The coupling narrows r²SCAN's least direct gap by 0.31 eV, to 3.94 eV, which the shift makes 4.46 eV. It narrows r²SCAN's band gap by 0.15 eV, and the same change turns the 4.54 eV in HSE06 into 4.39 eV.", "Direct absorption that is under 1 per μm, but can still matter in a thick piece, begins at the least direct gap of 4.46 eV.", "Some polarisation reaches 1 per μm at 4.98 eV, and at 5.22 eV all of them do, a spread of 0.24 eV. By axis, it is first reached at 4.98 eV across c and 5.22 eV along c.", "Up to 11 eV, the mean ε₂, smoothed by 0.1 eV, has a peak of 7.1 at 8.0 eV.", "Without the coupling, by the same functional and shift, absorption would reach 1 per μm at 5.18 eV, which is 0.64 eV above its band gap of 4.54 eV; the spread between polarisations would be 0.22 eV; the index at 589 nm would be 2.11; the Abbe number would be 29.4; a film's efficiency would be 0.0%.", "The onsets share the error of HSE06's gap. In our tests on crystals other than halides to which it gave 4 to 6 eV, HSE06 missed 14 measured band gaps by 0.4 eV on average, nearly always too narrow, and 28 edges of absorption by as much, either way."]}, "run_times": {"this_property": ["r²SCAN single point, 2 runs (6 atoms): 8 s (72 k-points) and 10 s (294 k-points) on 4 vCPUs (Intel Xeon).", "r²SCAN single point with band energies, 2 runs (6 atoms, 72 k-points): 12 s (bands at 21 k-points) and 15 s (bands at 65 k-points) on 4 vCPUs (Intel Xeon).", "HSE06 single point with band energies (6 atoms, 75 k-points, bands at 6 k-points): 20 s on 16 vCPUs (Intel Xeon).", "r²SCAN+SOC single point with band energies (6 atoms, 72 k-points, with a search for the band edges over many further k-points): 10 s on 16 vCPUs (Intel Xeon).", "r²SCAN+SOC single point with independent-particle optics (6 atoms, 216 k-points, 27,000-point k-mesh for the optics, 130 bands): 13 min on 16 vCPUs (Intel Xeon).", "r²SCAN single point with independent-particle optics (6 atoms, 216 k-points, 27,000-point k-mesh for the optics, 65 bands): 2.1 min on 16 vCPUs (Intel Xeon).", "r²SCAN single point with independent-particle optics (6 atoms, 128 k-points, 65 bands, k·p interpolation between the k-points): 34 s on 4 vCPUs (Intel Xeon).", "Together these used 4.2 vCPU-hours."]}}